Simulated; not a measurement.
{"formula": "SrBi2O6", "space_group": "P-31m", "property": "relaxed structure and ground state", "method": {"name": "r²SCAN+D3", "program": "dft", "in_general": "The crystal is relaxed with density functional theory in a plane-wave PAW code, using r²SCAN+D3, with spin. That is r²SCAN, a meta-GGA functional, with the D3(BJ) correction for dispersion forces. DFT starts from a learned potential's guess (PET-MAD or PET-OMat) where that lies near the starting structure, and from the starting structure too where the guess goes far. A few collinear magnetic orders are tried wherever a moment survives, and the relaxation keeps the starting symmetry unless such an order lowers it. All this is at 0 K, for perfectly ordered crystals, without zero-point energy, spin–orbit coupling or a Hubbard U. D3 adds an attraction between pairs of atoms, whose strength goes by their elements and their numbers of neighbours. It is used with Becke–Johnson damping and without its three-body term. D4 has one, but its pair terms differ too, since they depend on charges and have other fitted numbers. In the binding between layers, chains or molecules, that difference outweighed the triples in about half of 38 crystals that we compared. For some elements the pairs' strength can change abruptly with the number of neighbours, which put steps of up to 75 meV per atom in the energies of their measured crystals as we scaled the cells. Such steps turned up with Cr, Mn, Fe, Co, Ni, Ge, Mo, Tc, Ru, Pd, In, Sn, W, Re, Tl and Pb, though seldom with some of them."}, "values": {"volume_Å3_per_atom": 15.82, "density_g_per_cm3": 7.02, "formation_energy_eV_per_atom": -1.532, "band_gap_eV": 1.8, "least_direct_gap_eV": 2.04, "magnetic_order": "none"}, "structure": {"cell": {"a": 5.562, "c": 5.315}, "sites": [["Sr", "1a", 0, 0, 0], ["Bi", "2d", "1/3", "2/3", 0.5], ["O", "6k", 0.3705, 0, 0.2812]], "relaxed_in": "r²SCAN+D3", "starting_structure": "a measured one from the Crystallography Open Database", "before_relaxation": {"space_group": "P-31m", "cell": {"a": 5.541, "c": 5.34}, "sites": [["Sr", "1a", 0, 0, 0], ["Bi", "2d", "1/3", "2/3", 0.5], ["O", "6k", 0.3722, 0, 0.2764]]}}, "measured": ["Measured at an unlisted temperature: a = 5.541 Å and c = 5.340 Å (Kumada et al., Journal of Asian Ceramic Societies 2, 150, 2014; COD 1544910). The relaxed volume is 0.3% larger. In the measured cell, the relaxed fractional coordinates put every atom within 0.03 Å of its measured place."], "notes_on_the_results": {"notes": ["Relaxed SrBi₂O₆: space group P-31m, 9 atoms in the primitive cell, 15.82 Å³ per atom, 7.02 g/cm³", "Neighbours: Sr has 6 O at 2.55 Å [SrO₆ octahedron]. Bi has 6 O at 2.11 Å [BiO₆ octahedron, angles 81 to 95°]. O has 2 Bi at 2.11 Å (99° apart) and 1 Sr at 2.55 Å. The shortest Bi–Bi distance is 3.21 Å.", "Formation energy: −1.532 eV per atom, from fcc Sr (space group Fm-3m, ferromagnetic in r²SCAN+D3, unlike the real metal; the moments lower it by about 8 meV per atom), rhombohedral Bi (space group R-3m) and O₂ molecules.", "Magnetism: no moments survive from a start with parallel spins.", "Band gap (r²SCAN+D3): 1.80 eV, indirect, from a point near k = (0.33, 0.33, 0.24) to Γ. The least direct gap is 2.04 eV, at Γ. Here k is in the reciprocal axes of the conventional cell."]}, "run_times": {"this_calculation": ["r²SCAN+D3 single point, 2 runs (9 atoms): 5 s (80 k-points, spin-polarised) and 6 s (7×7×7 k-mesh) on 4 vCPUs (AMD EPYC).", "r²SCAN+D3 relaxation (9 atoms, 80 k-points, 6 steps): 6 s on 4 vCPUs (AMD EPYC).", "r²SCAN+D3 single point with band energies, 3 runs (9 atoms, 80 k-points): from 4 s (bands at 15 k-points) to 6 s (bands at 66 k-points) on 4 vCPUs (AMD EPYC), summing to 14 s.", "s-dftd3, D3 dispersion energies at several volumes (9 atoms): 1 s on 4 vCPUs (AMD EPYC).", "Together these used 2.1 vCPU-minutes."]}}